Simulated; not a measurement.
{"formula": "SrCeNi2Ge4", "space_group": "Amm2", "property": "orbital make-up of the electronic states", "method": {"name": "r²SCAN, with Löwdin's projections of the states", "program": "our DFT code", "known_error": "In our tests on 61 crystals, our DFT code and VASP agreed within 0.05 eV on a centre and 1 point on a share nine times in ten, but another choice of orbitals often changes a share by 10 to 60% of itself, and typically moves a centre by 0.1 eV, or by 0.3 for an early metal's d and 0.7 for a metal's p."}, "notes": ["Our DFT code projects the states on free atoms' orbitals, made orthogonal by Löwdin's method, and our own script averages over energy, so counts and shares are approximate.", "A shell's centre is the mean energy of the middle 80% of its filled states, over all its element's atoms, and its marks are the means around their 10% and 90% points. Its count includes its share of the bonds, so a formally empty shell has one too.", "Energies are from the Fermi level, and states are counted down to −12 eV, or −17 for Ce 5d, Ge 4s and Ge 4p. A shell may have gaps between its marks, so its centre is a mean and needn't be a level. Weight in a distant band can pull a mark far out, and the centre too.", "Densities of states are of both spins, and are converged to about 5%, except beside narrow peaks and in dips. Those at the Fermi level are averaged over about 0.1 eV, so beside a steep edge they take in its tail.", "The rest of the states lies in shells that aren't named, such as most elements' outer s, or in no orbital, as between the atoms. Most metals' empty p shells aren't projected on, so their neighbours' counts and shares take in part of that weight.", "The empty d shell of Sr is projected on for the shares, and not for the counts.", "The d shells of Sr and Ce are wide enough to take in part of the neighbours' states, so their weight in the filled states and at the Fermi level can be too high.", "These states are calculated without spin–orbit coupling, which would split Ce 4f.", "The remaining notes are on the crystal's structure and ground state.", "r²SCAN leaves the 4f electron of trivalent Ce at the Fermi level, which can make an insulator a metal. A partly filled 4f shell has several states in r²SCAN, and a calculation can end in one that is up to 0.1 eV per atom above the lowest.", "r²SCAN can give a metal moments that are too large, or that the real one lacks, and can choose the wrong order."], "structure": {"cell": {"a": 4.192, "b": 4.31, "c": 16.966}, "sites": [["Sr", "2a", 0, 0, 0], ["Ce", "2b", 0.5, 0, 0.2181], ["Ni", "2a", 0, 0, 0.787], ["Ni", "2b", 0.5, 0, 0.4229], ["Ge", "2a", 0, 0, 0.3559], ["Ge", "2a", 0, 0, 0.6509], ["Ge", "2b", 0.5, 0, 0.565], ["Ge", "2b", 0.5, 0, 0.8555]], "relaxed_in": "r²SCAN", "starting_structure": "a calculated one from the Open Quantum Materials Database"}, "values": {"filled_shells": {"Ce 5d": {"electrons_per_atom": 2.3, "centre_eV": -2.72, "lower_mark_eV": -8.6, "upper_mark_eV": -0.4}, "Ce 4f": {"electrons_per_atom": 1.1, "centre_eV": -0.41, "lower_mark_eV": -1.9, "upper_mark_eV": -0.1}, "Ni 3d": {"electrons_per_atom": 8.9, "centre_eV": -2.13, "lower_mark_eV": -3.4, "upper_mark_eV": -1.0}, "Ge 4s": {"electrons_per_atom": 1.4, "centre_eV": -8.73, "lower_mark_eV": -10.7, "upper_mark_eV": -4.3}, "Ge 4p": {"electrons_per_atom": 3.0, "centre_eV": -2.95, "lower_mark_eV": -6.6, "upper_mark_eV": -0.7}}, "states_at_the_fermi_level_per_eV_per_atom": 0.47, "mean_states_per_eV_per_atom_in_ranges_from_the_fermi_level": {"−1.5 to 0 eV": 0.74, "−0.3 to 0 eV": 0.69, "0 to 0.3 eV": 0.47, "0 to 1.5 eV": 1.03}, "shares_at_the_fermi_level_percent": {"Ge 4p": 26, "Ni 3d": 25, "Ce 4f": 22, "Ce 5d": 13, "Sr 4d": 6, "Ge 4s": 4, "the rest": 4}, "states_at_the_fermi_level_per_eV_per_atom_of_its_element": {"Sr 4d": 0.24, "Ce 5d": 0.47, "Ce 4f": 0.81, "Ni 3d": 0.48, "Ge 4s": 0.038, "Ge 4p": 0.24}}, "ground_state": {"method": "r²SCAN", "program": "our DFT code", "energy_above_hull_meV_per_atom": 1, "magnetic_order": "antiferromagnetic"}, "notes_on_the_results": {"notes": ["Within 1.5 eV of the Fermi level the density of states, per eV and atom and averaged over about 0.1 eV, is highest (2.76) at +1.45 eV. Within 1.5 eV of the Fermi level it is lowest (0.46) at +0.05 eV."]}, "run_times": {"this_property": ["Our DFT code, r²SCAN single point with density of states, 2 runs (16 atoms, 180 k-points, 968-point k-mesh for the density of states, spin-polarised): 4.3 to 11 min each on 16 vCPUs.", "Of these, the runs added for the analysis of the shells (methods run: r²SCAN) used 2.9 vCPU-hours.", "Of these, the runs added for the analysis of the Fermi level (methods run: r²SCAN) used 69 vCPU-minutes.", "A calculation may also rest on runs that weren't added for it."]}}